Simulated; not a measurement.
{"formula": "CaGeS2", "space_group": "Pmn2_1", "property": "relaxed structure and formation energy", "method": {"name": "r²SCAN", "program": "dft", "known_error": "On compounds other than oxides and halides in our tests, it missed measured formation enthalpies by 0.06 eV per atom and volumes by 1.6% on average. Its competing phases and elements may have used any of our builds. Put on one zero, their energies agreed within 0.13 meV per atom in nine of ten, but about one magnetic run in fifty ended in another state."}, "notes": ["A learned potential took the relaxation's first steps, and DFT finished it. No distortion of lower symmetry was looked for, except any that an order of spins or orbitals brings, so the crystal may be unstable against one.", "The hull is built from a list of measured and predicted phases of these elements, in the same method. Most of those were relaxed by a learned potential and then loosely by DFT, which in a few left the potential's cell as it was.", "A label such as S1 counts that element's sites, in the structure's order.", "The formation energy is relative to fcc Ca, diamond Ge and orthorhombic S₈.", "Our list of phases has no other structure of this formula, so none was compared.", "The gap in r²SCAN is typically 20 to 30% too narrow, by our tests."], "structure": {"cell": {"a": 3.887, "b": 11.238, "c": 4.052}, "sites": [["Ca", "2a", 0, 0.1291, 0], ["Ge", "2a", 0, 0.6233, 0.017], ["S", "2a", 0, 0.3813, 0.91], ["S", "2a", 0, 0.873, 0.0028]], "relaxed_in": "r²SCAN", "before_relaxation": {"source": "a calculated one from the Open Quantum Materials Database", "space_group": "Pmn2_1", "cell": {"a": 3.916, "b": 11.269, "c": 4.018}, "sites": [["Ca", "2a", 0, 0.1283, 0], ["Ge", "2a", 0, 0.62, 0.0246], ["S", "2a", 0, 0.3822, 0.9379], ["S", "2a", 0, 0.8724, 0.0022]]}}, "values": {"formation_energy_eV_per_atom": -1.287, "energy_above_hull_meV_per_atom": 121, "cohesive_energy_eV_per_atom": 4.25, "band_gap_eV": 1.3, "gap_is_direct": true, "least_direct_gap_eV": 1.3, "density_g_per_cm3": 3.32, "volume_Å3_per_atom": 22.13, "magnetic_order": "none", "dimensions_of_bonding": 3, "is_polar": true, "nearest_neighbours_Å": {"Ge–S": 2.51, "Ca–S": 2.8}, "neighbours": {"Ca": "6 S at 2.80 to 2.88 Å [CaS₆ octahedron, angles 85 to 96°]", "Ge": "6 S at 2.51 to 3.14 Å", "S1": "5 Ge (2 at 2.51, 1 at 2.75 and 2 at 3.14 Å) and 1 Ca at 2.86 Å", "S2": "5 Ca (2 at 2.80, 2 at 2.82 and 1 at 2.88 Å) and 1 Ge at 2.81 Å"}, "shortest_distances_of_other_pairs_Å": {"Ca–Ca": 3.89, "Ge–Ge": 3.89, "Ca–Ge": 3.92}, "lowest_mixture_of_other_formulas": [{"formula": "Ca2GeS4", "space_group": "Pnma", "share_of_atoms": 0.875, "formation_energy_eV_per_atom": -1.609, "structure_is_from": "the Materials Project"}, {"formula": "Ge", "share_of_atoms": 0.125}], "energy_above_that_mixture_meV_per_atom": 121}, "notes_on_the_results": {"notes": ["Through its 6 S, Ca shares edges with 8 Ca and 4 Ge, and corners with 4 Ca (Ca–S–Ca 179°) and 2 Ge. Through its 6 S, Ge shares edges with 4 Ca and 8 Ge, and corners with 2 Ca and 4 Ge (Ge–S–Ge 167°).", "No moments survive from a start with parallel spins.", "The band gap is direct, at a point near k = (0, 0.46, 0.45). The conduction bands are as low at a point near k = (0.01, 0.25, 0.45), to within 0.01 eV. Here k is in the reciprocal axes of the conventional cell."]}, "run_times": {"relaxation_and_ground_state": ["The learned potential PET-MAD, first guess at the structure, which DFT may not use (8 atoms): 12 s on 4 vCPUs (AMD EPYC).", "r²SCAN single point (8 atoms, 50 k-points, spin-polarised): 7 s on 4 vCPUs (AMD EPYC).", "r²SCAN relaxation, 2 runs (8 atoms, 50 k-points): 10 s (7 steps) and 10 s (6 steps) on 4 vCPUs (AMD EPYC).", "r²SCAN relaxation (8 atoms, 240 k-points, 8 steps): 14 s on 16 vCPUs (AMD EPYC).", "r²SCAN single point with band energies, 6 runs (8 atoms, 50 k-points): from 9 s (bands at 10 k-points) to 21 s (bands at 101 k-points) on 4 vCPUs (AMD EPYC), summing to 88 s.", "Together these used 12 vCPU-minutes."]}}